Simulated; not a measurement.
{"series": "Ions by the loss of F from IFₙ, in the gas", "what_changes": "the number of F ligands, n", "about": "These values are gathered from the members' own records, and the series may have further members that aren't given here. A pair of members is compared in the methods that have both. The methods disagree on it if two put it in opposite orders, each by more than any stated margin, and it's otherwise too close to tell if one is within that margin. Signs are counted likewise. A percentage is null where the mean size is within the margin. Agreement between methods doesn't show that they're right.", "quantities": [{"quantity": "the threshold at 0 K of dissociative attachment, with the electron on what is lost, in eV", "methods_and_checks": ["A threshold is the least energy that an electron has to bring for the parts at rest, with no barrier or resonance calculated, and a negative one means that the step gives out energy. Single points in PySCF, in a triple-zeta basis with diffuse functions (quadruple zeta for CCSD(T)), on ωB97X-D3(BJ) structures, with a shared spin–orbit shift and, unless the value is vertical, zero-point energy. A member may never have been made. Each ion has the lowest form that any start reached. Other isomers weren't searched for, and may lie lower. Thresholds of attachment aren't checked against measurements."], "members": [{"member": "e⁻ + IF → I + F⁻", "ωB97M-V": -0.68, "PBE0-D3(BJ)": -0.6, "r²SCAN-D4": -0.6, "B2GP-PLYP-D3(BJ)": -0.76, "CCSD(T)": -0.64}, {"member": "e⁻ + IF2 → IF + F⁻", "ωB97M-V": -1.28, "PBE0-D3(BJ)": -1.08, "r²SCAN-D4": -0.89, "B2GP-PLYP-D3(BJ)": -1.3, "CCSD(T)": -1.31}, {"member": "e⁻ + IF3 → IF2 + F⁻", "ωB97M-V": -0.37, "PBE0-D3(BJ)": -0.35, "r²SCAN-D4": -0.31, "B2GP-PLYP-D3(BJ)": -0.46, "CCSD(T)": -0.25}, {"member": "e⁻ + IF4 → IF3 + F⁻", "ωB97M-V": -1.52, "PBE0-D3(BJ)": -1.28, "r²SCAN-D4": -1.03, "B2GP-PLYP-D3(BJ)": -1.53, "CCSD(T)": -1.51}, {"member": "e⁻ + IF5 → IF4 + F⁻", "ωB97M-V": 0.42, "PBE0-D3(BJ)": 0.38, "r²SCAN-D4": 0.45, "B2GP-PLYP-D3(BJ)": 0.32, "CCSD(T)": 0.63}, {"member": "e⁻ + IF6 → IF5 + F⁻", "ωB97M-V": -2.3, "PBE0-D3(BJ)": -2.08, "r²SCAN-D4": -1.85, "B2GP-PLYP-D3(BJ)": -2.41, "CCSD(T)": -2.48}, {"member": "e⁻ + IF7 → IF6 + F⁻", "note": "ωB97M-V is 0.44 eV from CCSD(T) for this value, so the main value is unsure.", "ωB97M-V": -1.84, "PBE0-D3(BJ)": -1.98, "r²SCAN-D4": -1.87, "B2GP-PLYP-D3(BJ)": -1.96, "CCSD(T)": -1.4}], "agreement": {"margin": 0.05, "all methods": {"on_each_member's_sign": {"agree": 7, "disagree": 0}, "on_each_pair's_order": {"agree": 19, "disagree": 1, "too_close_to_tell": 1}}, "PBE0-D3(BJ) against ωB97M-V": {"on_each_member's_sign": {"agree": 7, "disagree": 0}, "on_each_pair's_order": {"agree": 21, "disagree": 0}, "mean_difference": 0.0829, "mean_absolute_difference_as_percent_of_the_mean_size": 11.2, "mean_absolute_difference_in_changes_between_members_as_percent_of_their_mean_size": 15.4}, "r²SCAN-D4 against ωB97M-V": {"on_each_member's_sign": {"agree": 7, "disagree": 0}, "on_each_pair's_order": {"agree": 20, "disagree": 0, "too_close_to_tell": 1}, "mean_difference": 0.21, "mean_absolute_difference_as_percent_of_the_mean_size": 18.2, "mean_absolute_difference_in_changes_between_members_as_percent_of_their_mean_size": 22.9}, "B2GP-PLYP-D3(BJ) against ωB97M-V": {"on_each_member's_sign": {"agree": 7, "disagree": 0}, "on_each_pair's_order": {"agree": 21, "disagree": 0}, "mean_difference": -0.0757, "mean_absolute_difference_as_percent_of_the_mean_size": 6.3, "mean_absolute_difference_in_changes_between_members_as_percent_of_their_mean_size": 4.4}, "CCSD(T) against ωB97M-V": {"on_each_member's_sign": {"agree": 7, "disagree": 0}, "on_each_pair's_order": {"agree": 20, "disagree": 1}, "mean_difference": 0.0871, "mean_absolute_difference_as_percent_of_the_mean_size": 12.2, "mean_absolute_difference_in_changes_between_members_as_percent_of_their_mean_size": 20.5}}}, {"quantity": "the threshold at 0 K of dissociative ionisation, in eV", "methods_and_checks": ["A threshold is the least energy that an electron has to bring for the parts at rest, with no barrier or resonance calculated, and a negative one means that the step gives out energy. Single points in PySCF, in a triple-zeta basis with diffuse functions (quadruple zeta for CCSD(T)), on ωB97X-D3(BJ) structures, with a shared spin–orbit shift and, unless the value is vertical, zero-point energy. A member may never have been made. Each ion has the lowest form that any start reached. Other isomers weren't searched for, and may lie lower. The check that follows covers only the members that are marked as within it. On 16 measured thresholds of dissociative ionisation (of halomethanes, three hydrides and three carbonyls), ωB97M-V is off by a mean of 0.25 eV (2.1%), which passes the limit of 3% that was set beforehand, as do its trends."], "members": [{"member": "e⁻ + IF → I⁺ + F + 2 e⁻", "ωB97M-V": 12.98, "PBE0-D3(BJ)": 12.98, "r²SCAN-D4": 13.07, "B2GP-PLYP-D3(BJ)": 12.86, "CCSD(T)": 12.96}, {"member": "e⁻ + IF2 → IF⁺ + F + 2 e⁻", "ωB97M-V": 12.44, "PBE0-D3(BJ)": 12.53, "r²SCAN-D4": 12.73, "B2GP-PLYP-D3(BJ)": 12.43, "CCSD(T)": 12.43}, {"member": "e⁻ + IF3 → IF2⁺ + F + 2 e⁻", "ωB97M-V": 12.83, "PBE0-D3(BJ)": 12.83, "r²SCAN-D4": 13.01, "B2GP-PLYP-D3(BJ)": 12.8, "CCSD(T)": 12.84}, {"member": "e⁻ + IF4 → IF3⁺ + F + 2 e⁻", "ωB97M-V": 12.92, "PBE0-D3(BJ)": 12.94, "r²SCAN-D4": 13.09, "B2GP-PLYP-D3(BJ)": 12.92, "CCSD(T)": 12.93}, {"member": "e⁻ + IF5 → IF4⁺ + F + 2 e⁻", "ωB97M-V": 13.44, "PBE0-D3(BJ)": 13.39, "r²SCAN-D4": 13.52, "B2GP-PLYP-D3(BJ)": 13.41, "CCSD(T)": 13.45}, {"member": "e⁻ + IF6 → IF5⁺ + F + 2 e⁻", "ωB97M-V": 13.65, "PBE0-D3(BJ)": 13.64, "r²SCAN-D4": 13.78, "B2GP-PLYP-D3(BJ)": 13.63, "CCSD(T)": 13.49}, {"member": "e⁻ + IF7 → IF6⁺ + F + 2 e⁻", "ωB97M-V": 11.95, "PBE0-D3(BJ)": 11.83, "r²SCAN-D4": 12.02, "B2GP-PLYP-D3(BJ)": 11.83, "CCSD(T)": 11.87}], "agreement": {"margin": 0.05, "all methods": {"on_each_member's_sign": {"agree": 7, "disagree": 0}, "on_each_pair's_order": {"agree": 19, "disagree": 1, "too_close_to_tell": 1}}, "PBE0-D3(BJ) against ωB97M-V": {"on_each_member's_sign": {"agree": 7, "disagree": 0}, "on_each_pair's_order": {"agree": 20, "disagree": 0, "too_close_to_tell": 1}, "mean_difference": -0.01, "mean_absolute_difference_as_percent_of_the_mean_size": 0.3, "mean_absolute_difference_in_changes_between_members_as_percent_of_their_mean_size": 10.8}, "r²SCAN-D4 against ωB97M-V": {"on_each_member's_sign": {"agree": 7, "disagree": 0}, "on_each_pair's_order": {"agree": 20, "disagree": 0, "too_close_to_tell": 1}, "mean_difference": 0.144, "mean_absolute_difference_as_percent_of_the_mean_size": 1.1, "mean_absolute_difference_in_changes_between_members_as_percent_of_their_mean_size": 13.0}, "B2GP-PLYP-D3(BJ) against ωB97M-V": {"on_each_member's_sign": {"agree": 7, "disagree": 0}, "on_each_pair's_order": {"agree": 20, "disagree": 1}, "mean_difference": -0.0471, "mean_absolute_difference_as_percent_of_the_mean_size": 0.4, "mean_absolute_difference_in_changes_between_members_as_percent_of_their_mean_size": 8.1}, "CCSD(T) against ωB97M-V": {"on_each_member's_sign": {"agree": 7, "disagree": 0}, "on_each_pair's_order": {"agree": 19, "disagree": 0, "too_close_to_tell": 2}, "mean_difference": -0.0343, "mean_absolute_difference_as_percent_of_the_mean_size": 0.3, "mean_absolute_difference_in_changes_between_members_as_percent_of_their_mean_size": 9.9}}}, {"quantity": "the threshold at 0 K of dissociative attachment, with the electron on what remains, in eV", "methods_and_checks": ["A threshold is the least energy that an electron has to bring for the parts at rest, with no barrier or resonance calculated, and a negative one means that the step gives out energy. Single points in PySCF, in a triple-zeta basis with diffuse functions (quadruple zeta for CCSD(T)), on ωB97X-D3(BJ) structures, with a shared spin–orbit shift and, unless the value is vertical, zero-point energy. A member may never have been made. Each ion has the lowest form that any start reached. Other isomers weren't searched for, and may lie lower. Thresholds of attachment aren't checked against measurements."], "members": [{"member": "e⁻ + IF → I⁻ + F", "ωB97M-V": -0.27, "PBE0-D3(BJ)": -0.35, "r²SCAN-D4": -0.31, "B2GP-PLYP-D3(BJ)": -0.32, "CCSD(T)": -0.23}, {"member": "e⁻ + IF2 → IF⁻ + F", "ωB97M-V": -0.09, "PBE0-D3(BJ)": -0.09, "r²SCAN-D4": 0.05, "B2GP-PLYP-D3(BJ)": -0.08, "CCSD(T)": 0.04}, {"member": "e⁻ + IF3 → IF2⁻ + F", "ωB97M-V": -1.06, "PBE0-D3(BJ)": -1.05, "r²SCAN-D4": -0.87, "B2GP-PLYP-D3(BJ)": -1.13, "CCSD(T)": -0.94}, {"member": "e⁻ + IF4 → IF3⁻ + F", "ωB97M-V": -0.87, "PBE0-D3(BJ)": -0.81, "r²SCAN-D4": -0.52, "B2GP-PLYP-D3(BJ)": -0.87, "CCSD(T)": -0.65}, {"member": "e⁻ + IF5 → IF4⁻ + F", "ωB97M-V": -1.01, "PBE0-D3(BJ)": -1.05, "r²SCAN-D4": -0.76, "B2GP-PLYP-D3(BJ)": -1.15, "CCSD(T)": -0.78}, {"member": "e⁻ + IF6 → IF5⁻ + F", "ωB97M-V": -1.48, "PBE0-D3(BJ)": -1.47, "r²SCAN-D4": -1.17, "B2GP-PLYP-D3(BJ)": -1.58, "CCSD(T)": -1.29}, {"member": "e⁻ + IF7 → IF6⁻ + F", "note": "ωB97M-V is 0.42 eV from CCSD(T) for this value, so the main value is unsure.", "ωB97M-V": -3.69, "PBE0-D3(BJ)": -3.83, "r²SCAN-D4": -3.55, "B2GP-PLYP-D3(BJ)": -3.89, "CCSD(T)": -3.27}], "agreement": {"margin": 0.05, "all methods": {"on_each_member's_sign": {"agree": 6, "disagree": 0, "too_close_to_tell": 1}, "on_each_pair's_order": {"agree": 20, "disagree": 0, "too_close_to_tell": 1}}, "PBE0-D3(BJ) against ωB97M-V": {"on_each_member's_sign": {"agree": 7, "disagree": 0}, "on_each_pair's_order": {"agree": 20, "disagree": 0, "too_close_to_tell": 1}, "mean_difference": -0.0257, "mean_absolute_difference_as_percent_of_the_mean_size": 4.0, "mean_absolute_difference_in_changes_between_members_as_percent_of_their_mean_size": 6.2}, "r²SCAN-D4 against ωB97M-V": {"on_each_member's_sign": {"agree": 6, "disagree": 0, "too_close_to_tell": 1}, "on_each_pair's_order": {"agree": 20, "disagree": 0, "too_close_to_tell": 1}, "mean_difference": 0.191, "mean_absolute_difference_as_percent_of_the_mean_size": 16.8, "mean_absolute_difference_in_changes_between_members_as_percent_of_their_mean_size": 12.1}, "B2GP-PLYP-D3(BJ) against ωB97M-V": {"on_each_member's_sign": {"agree": 7, "disagree": 0}, "on_each_pair's_order": {"agree": 20, "disagree": 0, "too_close_to_tell": 1}, "mean_difference": -0.0786, "mean_absolute_difference_as_percent_of_the_mean_size": 6.7, "mean_absolute_difference_in_changes_between_members_as_percent_of_their_mean_size": 7.2}, "CCSD(T) against ωB97M-V": {"on_each_member's_sign": {"agree": 6, "disagree": 0, "too_close_to_tell": 1}, "on_each_pair's_order": {"agree": 20, "disagree": 0, "too_close_to_tell": 1}, "mean_difference": 0.193, "mean_absolute_difference_as_percent_of_the_mean_size": 15.9, "mean_absolute_difference_in_changes_between_members_as_percent_of_their_mean_size": 10.8}}}]}